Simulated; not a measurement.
{"formula": "BaTe6", "space_group": "P2_1/m", "property": "plasma frequency and Fermi velocity", "method": {"name": "r²SCAN+rVV10", "program": "The DFT code and BoltzTraP2 26.3.1", "known_error": "In our tests on 28 metals, its plasma frequencies missed the measured ones by 13% in the median and were mostly too high, most of all in the magnets Fe and FeSn, at 1.7 and 2.6 times the measured."}, "notes": ["BoltzTraP2 interpolated the bands from 326 irreducible k-points. The sums over the Fermi surface are at 300 K, without spin–orbit coupling. The plasma frequency is Drude's, unscreened. All electrons are taken to have one mean free path λ, which isn't calculated. Correlations that make electrons heavier are left out."], "structure": {"cell": {"a": 6.424, "b": 6.187, "c": 13.047, "beta": 101.02}, "sites": [["Ba", "2e", 0.1416, 0.25, 0.3735], ["Te", "2e", 0.0259, 0.25, 0.0254], ["Te", "2e", 0.1518, 0.25, 0.6832], ["Te", "2e", 0.3811, 0.25, 0.8925], ["Te", "2e", 0.6606, 0.25, 0.7015], ["Te", "2e", 0.6604, 0.25, 0.1249], ["Te", "2e", 0.6892, 0.25, 0.4898]], "relaxed_in": "r²SCAN+rVV10", "starting_structure": "a calculated one from the Open Quantum Materials Database"}, "values": {"plasma_frequency_eV": 3.42, "rms_fermi_velocity_1e5_m_per_s": 7.79, "resistivity_times_mean_free_path_1e-16_ohm_m2": 37.1, "lowest_plasma_frequency_eV": 0.56, "highest_plasma_frequency_eV": 4.3, "resistivity_times_mean_free_path_along_best_axis_1e-16_ohm_m2": 23.7, "resistivity_times_mean_free_path_along_worst_axis_1e-16_ohm_m2": 673}, "ground_state": {"method": "r²SCAN+rVV10", "program": "dft", "energy_above_hull_meV_per_atom": 111, "magnetic_order": "none"}, "notes_on_the_results": {"notes": ["The plasma frequency is 4.30 eV along b, 4.04 along a and 0.56 normal to the ab plane, with a root mean square of 3.42. On their own k-mesh, these sums have 0.27 states per eV and atom at the Fermi level.", "The resistivity times λ is 23.7 × 10⁻¹⁶ Ω m² along b, 26.8 along a and 673 normal to the ab plane, with a harmonic mean of 37.1."]}, "run_times": {"this_property": ["r²SCAN+rVV10 single point with band energies, 5 runs (14 atoms, 96 k-points): from 17 s (bands at 46 k-points) to 51 s (bands at 326 k-points) on 16 vCPUs (AMD EPYC), summing to 3.3 min.", "BoltzTraP2, band interpolation and Boltzmann transport, 3 runs (14 atoms, 8 bands): from 5 s (46 irreducible k-points) to 6 s (130 irreducible k-points) on 4 vCPUs (AMD EPYC), summing to 16 s.", "Together these used 53 vCPU-minutes."]}}